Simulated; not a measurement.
{"formula": "Nb2MnCo3", "space_group": "P6_3/mmc", "property": "relaxed structure and formation energy", "method": {"name": "r²SCAN", "program": "dft", "known_error": "On magnetic metals in our tests, it missed measured formation enthalpies by 0.08 eV per atom and volumes by 2% on average. Its competing phases and elements may have used any of our builds. Put on one zero, their energies agreed within 0.13 meV per atom in nine of ten, but about one magnetic run in fifty ended in another state."}, "notes": ["A learned potential took the relaxation's first steps, and DFT finished it. No distortion of lower symmetry was looked for, except any that an order of spins or orbitals brings, so the crystal may be unstable against one.", "The hull is built from a list of measured and predicted phases of these elements, in the same method. Most of those were relaxed by a learned potential and then loosely by DFT, which in a few left the potential's cell as it was.", "In our tests the cohesive energies of 22 transition metals missed by 0.4 eV per atom on average, and a compound carries its elements' errors in proportion.", "The states at the Fermi level are averaged over about 0.1 eV.", "The formation energy is relative to bcc Nb, antiferromagnetic δ-Mn (lower in r²SCAN than its usual form) and ferromagnetic fcc Co (lower in r²SCAN than its usual form).", "Our list of phases has no other structure of this formula, so none was compared.", "r²SCAN puts the magnetic metals Cr, Fe and Co too low in energy beside many of their compounds, so one that has been made can seem unstable, most of all where that element is among its competing phases. In our tests, the formation energies of CoSb, Co₂P, Zr₂Co, HfCo₂, FeGe, FeSi and Cr₃Si lay about 0.1 to 0.2 eV per atom above measured ones, but those of Pt's alloys with Cr or Fe (CrPt₃, FePt, FePt₃ and Fe₃Pt) lay about as far below.", "A non-collinear magnetic order, of which none was calculated, may be lower.", "r²SCAN can give a metal moments that are too large, or that the real one lacks, and can choose the wrong order."], "caution": "Some of these results are doubtful; see the notes after them.", "values": {"formation_energy_eV_per_atom": -0.076, "energy_above_hull_meV_per_atom": 119, "cohesive_energy_eV_per_atom": 5.12, "band_gap_eV": 0.0, "states_at_fermi_level_per_eV_per_atom": 1.21, "unenhanced_sommerfeld_coefficient_mJ_per_K2_per_mol_of_atoms": 2.85, "density_g_per_cm3": 8.75, "volume_Å3_per_atom": 13.2, "magnetic_order": "antiferromagnetic", "kind_of_order_is_decided_in_this_method": true, "net_moment_μB_per_formula_unit": 0.0, "dimensions_of_bonding": 3, "is_polar": false, "nearest_neighbours_Å": {"Co–Co": 2.38, "Mn–Co": 2.4, "Nb–Co": 2.72}, "neighbours": {"Nb": "9 Co (3 at 2.72 and 6 at 2.86 Å), 3 Mn at 2.85 Å and 4 Nb (3 at 2.95 and 1 at 2.98 Å)", "Mn": "6 Co at 2.40 Å and 6 Nb at 2.85 Å [icosahedron]", "Co": "4 Co (2 at 2.38 and 2 at 2.51 Å), 2 Mn at 2.40 Å and 6 Nb (2 at 2.72 and 4 at 2.86 Å) [icosahedron]"}, "shortest_distances_of_other_pairs_Å": {"Mn–Mn": 3.83}, "lowest_mixture_of_other_formulas": [{"formula": "NbMnCo2", "space_group": "Fm-3m", "share_of_atoms": 0.667, "formation_energy_eV_per_atom": -0.229, "structure_is_from": "our own calculations"}, {"formula": "NbCo", "space_group": "Pm-3m", "share_of_atoms": 0.333, "formation_energy_eV_per_atom": -0.127, "structure_is_from": "the Materials Project"}], "energy_above_that_mixture_meV_per_atom": 119}, "structure": {"cell": {"a": 4.885, "c": 7.667}, "sites": [["Nb", "4f", "1/3", "2/3", 0.0557], ["Mn", "2a", 0, 0, 0], ["Co", "6h", 0.829, 0.658, 0.25]], "relaxed_in": "r²SCAN", "before_relaxation": {"source": "a calculated one from the Alexandria database", "space_group": "P6_3/mmc", "cell": {"a": 4.818, "c": 7.72}, "sites": [["Nb", "4f", "1/3", "2/3", 0.0643], ["Mn", "2a", 0, 0, 0], ["Co", "6h", 0.8309, 0.6618, 0.25]]}}, "notes_on_the_results": {"notes": ["The relaxed crystal is itself among the listed phases, one from Alexandria.", "In its magnetic order, a distortion strains the crystal by up to 1.0%, which is averaged out in the structure that is given."]}, "run_times": {"relaxation_and_ground_state": ["The learned potential PET-OMat, first guess at the structure, which DFT may not use (12 atoms): 8 s on 4 vCPUs (Intel Xeon).", "r²SCAN single point (12 atoms, 75 k-points, spin-polarised): 1.9 min on 4 vCPUs (Intel Xeon 6975P-C).", "r²SCAN single point (24 atoms, 160 k-points, spin-polarised, light settings): 4.1 min on 16 vCPUs (AMD EPYC).", "r²SCAN relaxation (12 atoms, 320 k-points, spin-polarised, 13 steps): 79 s on 4 vCPUs (Intel Xeon 6975P-C).", "r²SCAN relaxation (24 atoms, 128 k-points, spin-polarised, 6 steps): 32 s on 16 vCPUs (AMD EPYC).", "r²SCAN single point, 15 runs (12 atoms, 245 k-points, light settings): from 19 s to 2.5 min (spin-polarised) on 4 vCPUs (Intel Xeon), summing to 18 min.", "r²SCAN single point, 8 runs (12 atoms, spin-polarised): from 15 s to 78 s (both of those: 245 k-points, light settings) on 16 vCPUs, summing to 5.7 min.", "r²SCAN single point, 4 runs (spin-polarised): from 19 s (12 atoms, 320 k-points, light settings) to 3.5 min (24 atoms, 160 k-points, light settings) on 4 vCPUs, summing to 5.2 min.", "r²SCAN single point, 2 runs (24 atoms, spin-polarised): 33 s (280 k-points) and 37 s (160 k-points, light settings) on 16 vCPUs (Intel Xeon).", "r²SCAN single point, with its SCF unconverged (24 atoms, 160 k-points, spin-polarised, light settings): 12 min on 4 vCPUs (Intel Xeon 6975P-C).", "r²SCAN relaxation, 4 runs (12 atoms, spin-polarised): from 29 s (320 k-points, 7 steps) to 1.9 min (320 k-points, 9 steps) on 16 vCPUs (Intel Xeon), summing to 4.1 min.", "r²SCAN single point with band energies (24 atoms, 280 k-points, bands at 148 k-points, spin-polarised): 1.9 min on 16 vCPUs (Intel Xeon).", "Together these used 7.2 vCPU-hours."]}}